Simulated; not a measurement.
{"material": "amorphous Hf₈₈Mg₁₂ oxide", "nominal_atomic_percent": {"Hf": 30.56, "Mg": 4.17, "O": 65.28}, "how_its_cells_were_made": "The learned potential PET-MAD-S 1.6 cooled 6 melts of about 99 atoms (starting temperature 4300 to 4500 K) at 96 to 890 K/ps, with its pressure corrected to DFT's, to 45% of their starting temperature, and then to 300 K in a few ps. VASP, in r²SCAN+rVV10 without spin, then relaxed each glass's atoms and volume at 0 K. Springs kept the hot anions from pairing. So fast a quench leaves more disorder than a real glass has, and the composition may really crystallise or unmix.", "cell": "Number 6 of 6. One cell's values scatter about the glass's.", "atoms_in_the_cell": {"Hf": 30, "Mg": 5, "O": 65}, "structure": {"method": "A learned potential's quench, last relaxed in r²SCAN+rVV10 by our DFT code.", "cubic_cell_side_angstrom": 10.687, "positions_angstrom": {"Hf": [[8.54, 9.53, 5.16], [5.46, 9.79, 1.97], [8.06, 6.83, 7.14], [9.69, 9.31, 1.2], [0.8, 1.32, 8.88], [1.94, 7.74, 2.71], [4.68, 10.23, 9.61], [5.84, 7.71, 4.74], [2.75, 5.35, 5.05], [4.19, 7.7, 7.12], [10.51, 2.18, 1.11], [10.26, 3.83, 3.88], [5.24, 5.0, 2.21], [2.97, 5.15, 8.93], [8.53, 4.03, 10.13], [6.56, 3.93, 7.79], [0.4, 0.21, 3.65], [1.53, 8.33, 9.16], [8.38, 7.08, 2.91], [6.0, 0.17, 6.79], [6.97, 2.09, 2.55], [9.1, 9.87, 8.38], [3.96, 2.05, 3.97], [0.02, 6.13, 0.42], [10.68, 4.52, 7.53], [8.78, 2.02, 6.28], [7.02, 7.14, 10.42], [4.0, 2.45, 0.37], [3.35, 2.42, 7.26], [2.68, 10.14, 5.86]], "Mg": [[2.14, 4.53, 1.98], [7.52, 1.09, 10.29], [2.47, 10.3, 1.09], [7.24, 4.51, 4.51], [0.54, 7.73, 6.0]], "O": [[4.02, 1.56, 9.11], [0.44, 9.94, 8.69], [4.11, 8.84, 5.23], [7.0, 2.88, 9.48], [6.55, 9.78, 5.15], [9.81, 0.5, 1.98], [8.75, 3.64, 7.67], [6.67, 2.2, 6.63], [6.93, 0.47, 1.36], [10.0, 6.16, 6.7], [9.58, 0.6, 4.92], [1.74, 7.08, 4.57], [7.06, 5.21, 6.3], [3.31, 3.36, 5.42], [4.06, 6.78, 8.83], [4.3, 1.06, 5.97], [9.02, 10.47, 10.27], [4.5, 4.0, 7.98], [2.14, 8.35, 7.18], [3.21, 2.76, 2.24], [1.46, 1.23, 0.2], [3.13, 4.21, 0.01], [0.93, 9.52, 5.08], [10.32, 7.22, 2.18], [5.69, 3.42, 3.66], [6.42, 8.43, 2.97], [4.37, 9.74, 7.64], [6.44, 6.0, 3.44], [1.87, 6.42, 1.29], [4.23, 0.45, 0.76], [2.03, 0.86, 7.24], [3.6, 5.59, 3.06], [6.48, 0.12, 8.82], [10.06, 2.56, 9.86], [0.46, 2.19, 3.1], [8.07, 8.08, 8.82], [8.03, 0.04, 6.82], [9.87, 1.17, 7.76], [8.05, 8.17, 1.1], [1.32, 4.63, 3.84], [5.69, 8.89, 0.05], [8.23, 2.73, 4.2], [7.28, 5.59, 8.89], [1.44, 6.31, 9.43], [10.43, 3.32, 5.82], [9.5, 8.61, 6.72], [6.21, 7.84, 6.88], [4.44, 6.35, 5.62], [10.04, 5.12, 9.37], [2.01, 5.35, 6.96], [5.69, 3.13, 1.17], [0.2, 4.21, 1.37], [3.56, 8.93, 2.28], [7.94, 7.48, 5.0], [5.4, 0.82, 3.29], [1.0, 9.51, 2.12], [2.86, 9.34, 10.08], [8.48, 5.76, 0.65], [9.19, 9.09, 3.32], [8.94, 5.29, 3.66], [8.44, 2.8, 1.2], [5.66, 6.05, 0.64], [2.44, 0.65, 4.13], [10.63, 8.14, 10.45], [1.68, 3.22, 8.31]]}}, "density": {"method": "The volume that VASP's r²SCAN+rVV10 gave after the learned potential's quench.", "known_error": "It was 4% from the measured density (root mean square) in 45 oxide glasses and dense films.", "g_per_cm3": 8.86}, "thermal_conductivity": {"method": "Calculated by the harmonic theory of Allen and Feldman, in r²SCAN+rVV10 without spin, by our plane-wave PAW DFT code. That relaxed the cell's atoms again at its volume, to 0.003 eV/Å, and found its force constants by perturbation theory, at 500 eV and Γ. They were interpolated to 4×4×4 wavevectors, with the long-ranged forces of the Born charges. A mode's diffusivity sums its couplings to the others by the heat flux, and we gave that sum's delta function a Gaussian's standard deviation of 1.1 meV, which is four spacings of the lower half of the modes. The modes have Bose–Einstein statistics, and the structure is frozen at every temperature. Anharmonicity, the long free paths of sound waves, any electrons' heat and a film's interfaces are left out.", "known_error": "It usually reads low, and it failed its check on films. For about 55 bulk oxide glasses at room temperature, it gave a median 0.8 of the measured value, and 0.65 to 1.1 for eight in ten. About a quarter of those were measured as diffusivities, which we multiplied by our own heat capacities. For 19 oxide and nitride films the median was 0.8 too, but that range was 0.5 to 1.6, and it predicted the changes between one laboratory's films no better than assuming none. In–Zn and In–Ga–Zn oxides read 0.45 to 0.75, and no oxide of Hf or Zr could be checked. Other temperatures are nearly unchecked, and the cold values can be much lower still, as Si₃N₄'s was at 100 K.", "cautions": ["Some of these results are doubtful; see the notes after them."], "at_300_k_w_per_m_k": 0.834, "along_x_y_and_z_at_300_k_w_per_m_k": [0.786, 0.909, 0.808], "by_temperature_w_per_m_k": {"100 K": 0.41, "150 K": 0.565, "200 K": 0.684, "250 K": 0.771, "300 K": 0.834, "400 K": 0.912, "500 K": 0.956, "600 K": 0.982}, "notes_on_the_results": {"cautions": ["In this cell, some interpolated modes away from Γ are imaginary, and are left out."]}}, "dielectric_response": {"method": "Perturbation theory in r²SCAN+rVV10 by our DFT code, on a shifted 2×2×2 mesh, with the ions' part from the harmonic modes at Γ. One soft mode can dominate that part in a cell.", "known_error": "These weren't themselves checked against measurements. In 356 oxide cells both constants were a median 2% above those of a method in VASP, whose static constant erred by about 25% against measured oxides. That one was 1.6 to 1.8 times too high for five of nine films with much La or Zr, and only 0.4 to 0.6 of the four highest measured constants, those of Nb₂O₅, SrTa₂O₆, LaLuO₃ and a bismuth borate.", "electronic_dielectric_constant": 4.24, "static_dielectric_constant": 21.1, "mean_born_charges_e": {"Hf": 4.99, "Mg": 2.17, "O": -2.47}}, "notes_on_the_results": {"remarks": ["2 of the 6 melts showed Bragg peaks at first, and ended amorphous only when cooled again, faster."]}, "run_times": ["r²SCAN+rVV10 relaxation, perturbation theory with a field and Allen–Feldman sums in our DFT code (100 atoms): 910 s on 16 vCPUs (AMD EPYC)."]}